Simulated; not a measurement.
{"formula": "CuZn3InS5", "space_group": "P1", "property": "quasiparticle band gap", "method": {"name": "G₀W₀ from r²SCAN with the DFT code's correction for the incomplete basis, without phonons or spin–orbit coupling, but for the values that name the coupling", "program": "The DFT code, with the basis correction from", "known_error": "In our tests on 40 compounds of Cu, G₀W₀ from r²SCAN with the basis correction and the self-energy's diagonal alone missed 26 measured band gaps by 0.3 eV on average (by 14% in the median) and by 0.8 at worst, and was too wide in 6 and too narrow in 20. It lay from 0.19 eV below to 0.78 eV above the 14 measured optical gaps, which excitons can lower, and differed from them by 7% in the median. Spin–orbit coupling was included in those tests."}, "notes": ["For the gap with spin–orbit coupling, each band edge is moved as the coupling moves it in r²SCAN.", "Excitons absorb light below this gap: by some tens of meV in a covalent semiconductor, by up to several tenths of an eV in an oxide, and by 1 to 4 eV where molecular ions or separate groups, such as NO₂⁻ or VO₄³⁻, hold them."], "values": {"band_gap_eV": 2.31, "gap_type": "direct", "valence_top_at": "Γ", "conduction_bottom_at": "Γ", "least_direct_gap_eV": 2.31, "numerical_error_eV": 0.26, "quasiparticle_weight_at_valence_top": 0.71, "quasiparticle_weight_at_conduction_bottom": 0.79, "gap_between_the_same_states_in_r²SCAN_eV": 1.31, "gap_between_the_same_states_with_bare_exchange_eV": 10.6, "band_gap_with_spin_orbit_eV": 2.3, "least_direct_gap_with_spin_orbit_eV": 2.3}, "structure": {"cell": {"a": 6.321, "b": 6.658, "c": 10.172, "alpha": 109.11, "beta": 90.02, "gamma": 89.97}, "sites": [["Cu", "1a", 0, 0, 0], ["Cu", "1a", 0.4993, 0.8712, 0.3973], ["Zn", "1a", 0.0033, 0.2028, 0.4015], ["Zn", "1a", 0.4972, 0.265, 0.2067], ["Zn", "1a", 0.496, 0.4629, 0.5892], ["Zn", "1a", 0.4987, 0.6697, 0.0017], ["Zn", "1a", 0.9903, 0.4022, 0.7944], ["Zn", "1a", 0.9972, 0.7995, 0.598], ["In", "1a", 0.499, 0.0616, 0.7994], ["In", "1a", 0.9978, 0.5984, 0.1997], ["S", "1a", 0.3627, 0.9988, 0.0099], ["S", "1a", 0.3657, 0.4143, 0.7971], ["S", "1a", 0.3674, 0.7907, 0.5868], ["S", "1a", 0.3694, 0.1957, 0.3999], ["S", "1a", 0.3907, 0.6001, 0.2006], ["S", "1a", 0.8624, 0.88, 0.4077], ["S", "1a", 0.8675, 0.2478, 0.1984], ["S", "1a", 0.8677, 0.6714, 0.9895], ["S", "1a", 0.8672, 0.4698, 0.5974], ["S", "1a", 0.8913, 0.0678, 0.8014]], "relaxed_in": "r²SCAN", "starting_structure": "a calculated one from the Materials Project"}, "ground_state": {"method": "r²SCAN", "program": "dft", "energy_above_hull_meV_per_atom": 11, "band_gap_eV": 1.31, "magnetic_order": "none"}, "notes_on_the_results": {"notes": ["On 16 k-points, with the screening and the empty bands cut off at 100 eV, G₀W₀'s gap is an unconverged 1.84 eV between the final edge states. Extrapolating the mesh, from 6 and 16 points, changes that by +0.06 eV. The DFT code's own correction for the incomplete basis, taken from two further runs on that finer mesh, one without it and one with it and with the program's own choice of bands and screening cutoff, changes it by +0.41 eV. The numerical error is about ±0.26 eV, mostly from the basis. The basis's share of that error isn't measured for this crystal, but is taken as 40% of the correction, and at least 0.25 eV.", "The compact d levels of Cu and Zn converge very slowly with the basis in GW, so where they form a band edge, the gap rests on the DFT code's correction for that basis, and may be off by a few tenths of an eV. Its accuracy isn't established for Zn, where the error may be larger.", "Spin–orbit coupling changes r²SCAN's gap by under 0.02 eV.", "As is usual, this G₀W₀ takes only the self-energy's diagonal, and linearises the quasiparticle equation. The weights Z are from the runs without the basis correction.", "The DFT code gives the quasiparticle levels and their correction for the basis, and our own scripts extrapolate them in k-points and interpolate them onto a denser mesh of k-points."]}, "run_times": {"this_property": ["G₀W₀@r²SCAN quasiparticle energies with their ground state (20 atoms, 6 k-points, 1,016 bands, 100 eV screening cutoff): 62 s on 4 vCPUs (AMD EPYC).", "G₀W₀@r²SCAN quasiparticle energies with their ground state (20 atoms, 16 k-points, 1,016 bands, 100 eV screening cutoff): 85 s on 16 vCPUs (AMD EPYC).", "r²SCAN single point with band energies (20 atoms, 24 k-points, bands at 6 k-points): 24 s on 4 vCPUs (AMD EPYC).", "G₀W₀@r²SCAN quasiparticle energies without the basis correction, with their ground state (20 atoms, 16 k-points, 1,016 bands, 100 eV screening cutoff): 23 min on 4 vCPUs (Intel Xeon).", "G₀W₀@r²SCAN quasiparticle energies with the basis correction, with their ground state (20 atoms, 16 k-points, 603 bands, 100 eV screening cutoff): 23 min on 4 vCPUs (Intel Xeon).", "r²SCAN+SOC single point with band energies (20 atoms, 24 k-points, with a search for the band edges over many further k-points): 40 s on 16 vCPUs (AMD EPYC).", "Together these used 3.7 vCPU-hours."]}}